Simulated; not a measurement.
{"formula": "GdMoN3", "space_group": "C2/c", "property": "Mössbauer parameters", "of": {"nucleus": "155Gd"}, "method": {"name": "r²SCAN", "program": "dft", "known_error": "In our tests its isomer shifts missed 17 measured ones by 0.02 mm/s on average, of a range of 0.7."}, "notes": ["The parameters are for atoms at rest. Velocities are for the γ ray of 86.5 keV. The coupling is eQVzz, for the ground level's tabulated quadrupole moment Q of +1270 mb (Stone, IAEA, INDC(NDS)-0833, 2021). A site's number counts its element's sites in the structure's order.", "The isomer shift is against a source in SmPd₃, from the density at the nucleus by a straight line that is fitted to the measured shifts of 17 sites. Thirteen of those sites are in closely related silicides, and none is in an oxide. In our tests on three metals, Vzz was 0.4 to 1.6 times the measured one.", "Spin–orbit coupling is left out, which can move the gradients at and beside Gd. In our tests it moved some heavy elements' by next to nothing, and Bi's in Bi₂Se₃ by over half.", "The gradients are those of the magnetic state, whose order, uneven filling of the orbitals or slight distortion can give a site a gradient or an asymmetry that the structure's symmetry forbids.", "Where the asymmetry is near 1, the signs and Vzz's axis say little.", "The remaining notes are on the crystal's structure and ground state.", "The gap in r²SCAN is typically 20 to 30% too narrow, by our tests.", "r²SCAN can choose the wrong magnetic order, or give one to a crystal that really has none."], "structure": {"cell": {"a": 10.86, "b": 9.468, "c": 6.19, "beta": 109.45}, "sites": [["Gd", "4e", 0, 0.0885, 0.25], ["Gd", "4e", 0, 0.691, 0.25], ["Mo", "8f", 0.2095, 0.4075, 0.2436], ["N", "8f", 0.112, 0.1128, 0.652], ["N", "8f", 0.1351, 0.2439, 0.1452], ["N", "8f", 0.1424, 0.4841, 0.4728]], "relaxed_in": "r²SCAN", "starting_structure": "a guess, made by putting other elements into another crystal's structure, and relaxing or resizing it with learned potentials"}, "values": {"sites": {"Gd1": {"isomer_shift_mm_per_s": 0.46, "quadrupole_coupling_mm_per_s": -5.51, "Vzz_1e21_V_per_m2": -12.5, "asymmetry": 0.9, "Vzz_axis": "at 50° to its shortest bond (to N)"}, "Gd2": {"isomer_shift_mm_per_s": 0.62, "quadrupole_coupling_mm_per_s": 10.23, "Vzz_1e21_V_per_m2": 23.2, "asymmetry": 0.25, "Vzz_axis": "at 51° to its shortest bond (to N)"}}, "mean_isomer_shift_mm_per_s": 0.54}, "ground_state": {"method": "r²SCAN", "program": "dft", "energy_above_hull_meV_per_atom": 0, "magnetic_order": "ferrimagnetic"}, "notes_on_the_results": {"notes": ["No hyperfine field is given, since in our tests at Eu and Gd its contact part was 3 to 8 times the whole measured field.", "The remaining notes are on the crystal's structure and ground state.", "Its opposed Gd moments are equal, as in an antiferromagnet, and it counts as ferrimagnetic only because no symmetry relates their sites."]}, "run_times": {"this_property": ["r²SCAN single point with electric field gradients (20 atoms, 120 k-points, spin-polarised): 61 s on 16 vCPUs (Intel Xeon)."]}}